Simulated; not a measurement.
{"series": "Guests on O's site in Pb2ZrTiO6 (R3m)", "what_changes": "the guest", "about": "These values are gathered from the members' own records, and the series may have further members that aren't given here. A pair of members is compared in the methods that have both. The methods disagree on it if two put it in opposite orders, each by more than any stated margin, and it's otherwise too close to tell if one is within that margin. Signs are counted likewise. A percentage is null where the mean size is within the margin. Agreement between methods doesn't show that they're right.", "quantities": [{"quantity": "the donor level, at which it stops being positive, in eV below the conduction-band bottom", "methods_and_checks": ["Each member is one guest atom in a supercell at one k-point, corrected for the cell's size, and usually by a larger cell in r²SCAN, which in narrow gaps has four. With VASP its structures were searched for in PBEsol and relaxed in r²SCAN, with rVV10 where that is named. The hybrids HSE06 and DD-RSH-CAM, in our DFT code, start mainly from those and from each other's, and r²SCAN's levels are set against HSE06's band edges, so the three aren't independent. Spin–orbit coupling is left out. Where an element has several sites, members may be on different ones. A value that isn't settled is left out, and the members' own records have further doubts. On 104 measured levels r²SCAN was 14% of the gap off on average, which passed our mark. It missed on 3d metals on a site and in Ge. On 105 measured levels HSE06 was 13% of the gap off on average, which passed our mark. It missed on 3d metals on a site, on interstitials and in Ge. On 98 measured levels DD-RSH-CAM was 16% of the gap off on average, which passed our mark. It missed on 3d metals on a site, on interstitials, in Ge, on single acceptors, on interstitial hydrogen and on 3d metals. The tests of the method as it's run here weren't blind: the calculation, and our rules for which values count, were refined after results on those cases had been seen, though nothing was fitted to them. In earlier blind tests against measurement, all three passed our mark on hydrogen and missed it on single donors, and r²SCAN passed it on 3d metals and missed it on single acceptors. A level in the gap is never negative, so the tally of signs says nothing here."], "members": [{"member": "H", "note": "It rests on a trapped carrier's orbital in r²SCAN.", "r²SCAN": 0.65, "HSE06": 0.84}, {"member": "C", "note": "It is (+6/−2) in r²SCAN. It is (+4/−2) in HSE06 and DD-RSH-CAM.", "r²SCAN": 1.64, "HSE06": 1.57, "DD-RSH-CAM": 1.74}, {"member": "N", "note": "It is (+4/−1) in each method.", "r²SCAN": 2.66, "HSE06": 2.59, "DD-RSH-CAM": 2.75}, {"member": "F", "note": "It rests on a trapped carrier's orbital in r²SCAN.", "r²SCAN": 0.63, "HSE06": 0.79, "DD-RSH-CAM": 1.3}, {"member": "Si", "note": "It is (+4/−2) in each method. It was also given starting structures that our other runs suggested, which other members may have lacked.", "r²SCAN": 0.88, "HSE06": 0.85, "DD-RSH-CAM": 1.01}, {"member": "P", "note": "It is (+3/−1) in r²SCAN and HSE06. It is (+7/−1) in DD-RSH-CAM.", "r²SCAN": 1.58, "HSE06": 1.55, "DD-RSH-CAM": 1.72}, {"member": "S", "note": "It is (+6/0) in each method.", "r²SCAN": 2.63, "HSE06": 2.63, "DD-RSH-CAM": 2.82}, {"member": "Cl", "note": "None is counted, though there may be one, in r²SCAN. It isn't settled in HSE06 and DD-RSH-CAM."}, {"member": "As", "note": "It is (+3/−1) in r²SCAN and HSE06. It is (+5/−1) in DD-RSH-CAM. HSE06 isn't given the part of the larger supercell's change that it has already gained.", "r²SCAN": 1.74, "HSE06": 1.73, "DD-RSH-CAM": 1.92}, {"member": "Se", "note": "It is (+6/0) in each method.", "r²SCAN": 2.59, "HSE06": 2.6, "DD-RSH-CAM": 2.82}, {"member": "Br", "note": "None is counted, though there may be one, in r²SCAN. It isn't settled in HSE06 and DD-RSH-CAM."}]}, {"quantity": "the acceptor level, at which it turns negative, in eV above the valence-band top", "methods_and_checks": ["Each member is one guest atom in a supercell at one k-point, corrected for the cell's size, and usually by a larger cell in r²SCAN, which in narrow gaps has four. With VASP its structures were searched for in PBEsol and relaxed in r²SCAN, with rVV10 where that is named. The hybrids HSE06 and DD-RSH-CAM, in our DFT code, start mainly from those and from each other's, and r²SCAN's levels are set against HSE06's band edges, so the three aren't independent. Spin–orbit coupling is left out. Where an element has several sites, members may be on different ones. A value that isn't settled is left out, and the members' own records have further doubts. On 104 measured levels r²SCAN was 14% of the gap off on average, which passed our mark. It missed on 3d metals on a site and in Ge. On 105 measured levels HSE06 was 13% of the gap off on average, which passed our mark. It missed on 3d metals on a site, on interstitials and in Ge. On 98 measured levels DD-RSH-CAM was 16% of the gap off on average, which passed our mark. It missed on 3d metals on a site, on interstitials, in Ge, on single acceptors, on interstitial hydrogen and on 3d metals. The tests of the method as it's run here weren't blind: the calculation, and our rules for which values count, were refined after results on those cases had been seen, though nothing was fitted to them. In earlier blind tests against measurement, all three passed our mark on hydrogen and missed it on single donors, and r²SCAN passed it on 3d metals and missed it on single acceptors. A level in the gap is never negative, so the tally of signs says nothing here."], "members": [{"member": "H", "note": "It isn't settled in r²SCAN.", "HSE06": 3.82, "DD-RSH-CAM": 4.19}, {"member": "C", "note": "It is (+6/−2) in r²SCAN. It is (+4/−2) in HSE06 and DD-RSH-CAM.", "r²SCAN": 2.23, "HSE06": 2.35, "DD-RSH-CAM": 2.67}, {"member": "N", "note": "It is (+4/−1) in each method.", "r²SCAN": 1.22, "HSE06": 1.33, "DD-RSH-CAM": 1.67}, {"member": "F", "note": "None is counted, though there may be one, in each method."}, {"member": "Si", "note": "It is (+4/−2) in each method. It was also given starting structures that our other runs suggested, which other members may have lacked.", "r²SCAN": 3.0, "HSE06": 3.07, "DD-RSH-CAM": 3.4}, {"member": "P", "note": "It is (+3/−1) in r²SCAN and HSE06. It is (+7/−1) in DD-RSH-CAM.", "r²SCAN": 2.3, "HSE06": 2.37, "DD-RSH-CAM": 2.69}, {"member": "S", "note": "None is counted, though there may be one, in each method."}, {"member": "Cl", "note": "None is counted, though there may be one, in r²SCAN. It isn't settled in HSE06 and DD-RSH-CAM."}, {"member": "As", "note": "It is (+3/−1) in r²SCAN and HSE06. It is (+5/−1) in DD-RSH-CAM. HSE06 isn't given the part of the larger supercell's change that it has already gained.", "r²SCAN": 2.13, "HSE06": 2.19, "DD-RSH-CAM": 2.5}, {"member": "Se", "note": "None is counted, though there may be one, in each method."}, {"member": "Br", "note": "None is counted, though there may be one, in r²SCAN. It isn't settled in HSE06 and DD-RSH-CAM."}], "agreement": {"margin": 0.05, "all methods": {"on_each_member's_sign": {"agree": 6, "disagree": 0}, "on_each_pair's_order": {"agree": 14, "disagree": 0, "too_close_to_tell": 1}}, "DD-RSH-CAM against HSE06": {"on_each_member's_sign": {"agree": 6, "disagree": 0}, "on_each_pair's_order": {"agree": 14, "disagree": 0, "too_close_to_tell": 1}, "mean_difference": 0.332, "mean_absolute_difference_as_percent_of_the_mean_size": 13.2, "mean_absolute_difference_in_changes_between_members_as_percent_of_their_mean_size": 2.4}, "r²SCAN against HSE06": {"on_each_member's_sign": {"agree": 5, "disagree": 0}, "on_each_pair's_order": {"agree": 9, "disagree": 0, "too_close_to_tell": 1}, "mean_difference": -0.086, "mean_absolute_difference_as_percent_of_the_mean_size": 3.8, "mean_absolute_difference_in_changes_between_members_as_percent_of_their_mean_size": 4.4}}}, {"quantity": "formation energy from the elements at 0 K, with the Fermi level in mid-gap, in eV", "methods_and_checks": ["The guest comes from its element at 0 K, and any atom that it replaces returns to its own, so no compound limits their chemical potentials. The Fermi level is in the middle of HSE06's gap, and each method has its own lowest charge there. The elements have r²SCAN's structures and magnetic orders in each method, but for weak moments and moves worth under 0.05 eV, and any change that r²SCAN found in a larger supercell is added in each. Unless it's noted otherwise, the r²SCAN and rev-vdW-DF2 values are VASP's, shifted by our DFT code's difference from it on single points in r²SCAN. The HSE06 value comes from the same code and supercells as its levels, with no dispersion forces. The rev-vdW-DF2 value comes from single points in VASP on r²SCAN's structures and spins, at each charge within 0.5 eV of the lowest in r²SCAN. HSE06's and rev-vdW-DF2's formation energies haven't been checked against measurements."], "members": [{"member": "H", "r²SCAN": 3.54, "HSE06": 3.3, "rev-vdW-DF2": 3.55}, {"member": "C", "note": "The shift of VASP's values is 0.43 eV downwards.", "r²SCAN": 5.28, "HSE06": 4.71, "rev-vdW-DF2": 5.48}, {"member": "N", "r²SCAN": 4.25, "HSE06": 4.2, "rev-vdW-DF2": 4.09}, {"member": "F", "r²SCAN": -1.4, "HSE06": -1.44, "rev-vdW-DF2": -1.15}, {"member": "P", "note": "The shift of VASP's values is 0.37 eV downwards.", "r²SCAN": 3.74, "HSE06": 3.03, "rev-vdW-DF2": 4.4}, {"member": "S", "r²SCAN": 3.47, "HSE06": 3.21, "rev-vdW-DF2": 3.4}, {"member": "Cl", "r²SCAN": 2.1, "HSE06": 2.01, "rev-vdW-DF2": 2.12}, {"member": "As", "note": "The shift of VASP's values is 0.28 eV downwards. HSE06 isn't given the part of the larger supercell's change that it has already gained.", "r²SCAN": 5.79, "HSE06": 5.47, "rev-vdW-DF2": 5.98}, {"member": "Se", "r²SCAN": 4.46, "HSE06": 4.17, "rev-vdW-DF2": 4.4}, {"member": "Br", "r²SCAN": 3.63, "HSE06": 3.39, "rev-vdW-DF2": 3.67}], "agreement": {"margin": 0.1, "all methods": {"on_each_member's_sign": {"agree": 10, "disagree": 0}, "on_each_pair's_order": {"agree": 37, "disagree": 4, "too_close_to_tell": 4}}, "HSE06 against r²SCAN": {"on_each_member's_sign": {"agree": 10, "disagree": 0}, "on_each_pair's_order": {"agree": 39, "disagree": 3, "too_close_to_tell": 3}, "mean_difference": -0.281, "mean_absolute_difference_as_percent_of_the_mean_size": 7.5, "mean_absolute_difference_in_changes_between_members_as_percent_of_their_mean_size": 11.7}, "rev-vdW-DF2 against r²SCAN": {"on_each_member's_sign": {"agree": 10, "disagree": 0}, "on_each_pair's_order": {"agree": 41, "disagree": 1, "too_close_to_tell": 3}, "mean_difference": 0.108, "mean_absolute_difference_as_percent_of_the_mean_size": 4.4, "mean_absolute_difference_in_changes_between_members_as_percent_of_their_mean_size": 12.2}}}, {"quantity": "its charge with the Fermi level in mid-gap", "methods_and_checks": ["Each member is one guest atom in a supercell at one k-point, corrected for the cell's size, and usually by a larger cell in r²SCAN, which in narrow gaps has four. With VASP its structures were searched for in PBEsol and relaxed in r²SCAN, with rVV10 where that is named. The hybrids HSE06 and DD-RSH-CAM, in our DFT code, start mainly from those and from each other's, and r²SCAN's levels are set against HSE06's band edges, so the three aren't independent. Spin–orbit coupling is left out. Where an element has several sites, members may be on different ones. A value that isn't settled is left out, and the members' own records have further doubts. On 104 measured levels r²SCAN was 14% of the gap off on average, which passed our mark. It missed on 3d metals on a site and in Ge. On 105 measured levels HSE06 was 13% of the gap off on average, which passed our mark. It missed on 3d metals on a site, on interstitials and in Ge. On 98 measured levels DD-RSH-CAM was 16% of the gap off on average, which passed our mark. It missed on 3d metals on a site, on interstitials, in Ge, on single acceptors, on interstitial hydrogen and on 3d metals. The tests of the method as it's run here weren't blind: the calculation, and our rules for which values count, were refined after results on those cases had been seen, though nothing was fitted to them. In earlier blind tests against measurement, all three passed our mark on hydrogen and missed it on single donors, and r²SCAN passed it on 3d metals and missed it on single acceptors. In the tallies, a charge of 0 or two equal charges count as too close to tell."], "members": [{"member": "H", "r²SCAN": 1.0, "HSE06": 1.0, "DD-RSH-CAM": 1.0}, {"member": "C", "r²SCAN": 6.0, "HSE06": 6.0, "DD-RSH-CAM": 6.0}, {"member": "N", "r²SCAN": -1.0, "HSE06": -1.0, "DD-RSH-CAM": -1.0}, {"member": "F", "r²SCAN": 1.0, "HSE06": 1.0, "DD-RSH-CAM": 1.0}, {"member": "P", "r²SCAN": 7.0, "HSE06": 7.0, "DD-RSH-CAM": 7.0}, {"member": "S", "r²SCAN": 0.0, "HSE06": 0.0, "DD-RSH-CAM": 0.0}, {"member": "Cl", "r²SCAN": 1.0, "HSE06": 1.0, "DD-RSH-CAM": 1.0}, {"member": "As", "note": "HSE06 isn't given the part of the larger supercell's change that it has already gained.", "r²SCAN": 5.0, "HSE06": 5.0, "DD-RSH-CAM": 5.0}, {"member": "Se", "r²SCAN": 0.0, "HSE06": 0.0, "DD-RSH-CAM": 0.0}, {"member": "Br", "r²SCAN": 1.0, "HSE06": 1.0, "DD-RSH-CAM": 1.0}], "agreement": {"all methods": {"on_each_member's_sign": {"agree": 8, "disagree": 0, "too_close_to_tell": 2}, "on_each_pair's_order": {"agree": 38, "disagree": 0, "too_close_to_tell": 7}}, "HSE06 against r²SCAN": {"on_each_member's_sign": {"agree": 8, "disagree": 0, "too_close_to_tell": 2}, "on_each_pair's_order": {"agree": 38, "disagree": 0, "too_close_to_tell": 7}, "mean_difference": 0.0, "mean_absolute_difference_as_percent_of_the_mean_size": 0.0, "mean_absolute_difference_in_changes_between_members_as_percent_of_their_mean_size": 0.0}, "DD-RSH-CAM against r²SCAN": {"on_each_member's_sign": {"agree": 8, "disagree": 0, "too_close_to_tell": 2}, "on_each_pair's_order": {"agree": 38, "disagree": 0, "too_close_to_tell": 7}, "mean_difference": 0.0, "mean_absolute_difference_as_percent_of_the_mean_size": 0.0, "mean_absolute_difference_in_changes_between_members_as_percent_of_their_mean_size": 0.0}}}, {"quantity": "the distance from the guest to its nearest atom at that charge, in Å", "methods_and_checks": ["It is VASP's, in the first supercell, after a search in PBEsol, and wasn't checked against measurement. Each functional relaxes from the last one's structure, and stops once it's predicted to gain under 8 meV more (16 in r²SCAN, after its first step), so distances may be a few hundredths of an Å off its own minimum, or still the last one's."], "members": [{"member": "H", "r²SCAN": 2.11}, {"member": "C"}, {"member": "N", "r²SCAN": 1.93}, {"member": "F", "r²SCAN": 2.12}, {"member": "P"}, {"member": "S", "r²SCAN": 2.3}, {"member": "Cl", "r²SCAN": 2.35}, {"member": "As", "note": "HSE06 isn't given the part of the larger supercell's change that it has already gained."}, {"member": "Se", "r²SCAN": 2.37}, {"member": "Br", "r²SCAN": 2.43}]}]}